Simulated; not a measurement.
{"formula": "Ca3Ag2Ge2", "space_group": "Pbcm", "property": "Bader charges", "method": {"name": "r²SCAN, with Bader's analysis of the density", "program": "our DFT code", "known_error": "In our tests on over 100 crystals, our DFT code's and VASP's mean charges of an element differed by 0.01 e in the median, and by about 0.3 e at most, in perchlorates, where our DFT code's match a calculation with all the electrons."}, "notes": ["Sites are numbered by element in the order of the structure's list, and are given only where an element's atoms differ by 0.05 e or more.", "A Bader charge is not an oxidation state: in a salt it's usually smaller, and in an alloy it also counts how the atoms share the space.", "Our own script averages the atoms' charges, and gives any maximum of the density on a bond between two like atoms of a non-metal or metalloid to those atoms.", "Electrons between the atoms, as in an electride, count as an atom's unless the density has a maximum there."], "structure": {"cell": {"a": 5.883, "b": 8.013, "c": 13.94}, "sites": [["Ca", "4d", 0.1527, 0.2281, 0.25], ["Ca", "8e", 0.3852, 0.588, 0.1096], ["Ag", "8e", 0.1069, 0.562, 0.5863], ["Ge", "4c", 0.2141, 0.25, 0], ["Ge", "4d", 0.3306, 0.8709, 0.25]], "relaxed_in": "r²SCAN", "starting_structure": "a calculated one from the Alexandria database"}, "values": {"mean_charges_e": {"Ca": 1.36, "Ag": -0.62, "Ge": -1.42}, "charges_of_unlike_sites_e": {"Ge1": -1.17, "Ge2": -1.67}, "mean_basin_volumes_Å3": {"Ca": 15.1, "Ag": 26.3, "Ge": 33.2}}, "ground_state": {"method": "r²SCAN", "program": "our DFT code", "energy_above_hull_meV_per_atom": 26, "magnetic_order": "none"}, "run_times": {"this_property": ["Our DFT code, r²SCAN single point with Bader charges (28 atoms, 140 k-points): 27 s on 16 vCPUs (AMD EPYC)."]}}